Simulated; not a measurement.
{"formula": "Li2Co3O6", "space_group": "Cc", "property": "magnetic ground state among collinear orders", "method": {"name": "r²SCAN+U (U = 2.3 eV on Co)", "program": "dft", "known_error": "On oxides and halides with a U in our tests, it told rightly whether a magnet has a net moment or is an antiferromagnet in 158 of 184, missed measured ordered moments by 0.3 μB on average, and gave an order to 10 of 11 that really have none. Its competing phases and elements may have used any of our builds. Put on one zero, their energies agreed within 0.13 meV per atom in nine of ten, but about one magnetic run in fifty ended in another state."}, "notes": ["The moments are spins alone, and a site's is that within a sphere whose radius is about 0.4 of its atom's shortest bond.", "A label such as Co1 counts that element's sites, in the structure's order.", "In our tests on oxides, the gap in r²SCAN with a U missed measured ones by 0.5 eV on average, and was about as often too wide as too narrow."], "caution": "Some of these results are doubtful; see the notes after them.", "structure": {"cell": {"a": 8.363, "b": 4.83, "c": 10.047, "beta": 106.26}, "sites": [["Li", "4a", 0, 0.0825, 0], ["Li", "4a", 0.167, 0.4109, 0.5031], ["Co", "4a", 0.0777, 0.418, 0.242], ["Co", "4a", 0.2486, 0.0826, 0.7497], ["Co", "4a", 0.4124, 0.4156, 0.2426], ["O", "4a", 0.0502, 0.2475, 0.6412], ["O", "4a", 0.1104, 0.0914, 0.3481], ["O", "4a", 0.2064, 0.2504, 0.1409], ["O", "4a", 0.2789, 0.4258, 0.8481], ["O", "4a", 0.3775, 0.2513, 0.6409], ["O", "4a", 0.4541, 0.0849, 0.349]], "relaxed_in": "r²SCAN+U (U = 2.3 eV on Co)", "starting_structure": "a calculated one from the Materials Project"}, "values": {"magnetic_order": "antiferromagnetic", "kind_of_order_is_decided_in_this_method": true, "net_moment_μB_per_formula_unit": 0.0, "site_moments_μB": {"Co1": [1.01, -1.01]}, "list_of_orders": [{"order": "the ground state's order (spins opposed in 2/3 of the Co1–Co1 pairs at 4.83 Å, all at 5.09 Å and none at 5.80 Å)", "energy_meV_per_magnetic_atom": -5.6}, {"order": "spins opposed in 2/3 of the Co1–Co1 pairs at 4.83 Å, half at 5.09 Å and half at 5.80 Å", "energy_meV_per_magnetic_atom": -5.6}, {"order": "spins opposed in 2/3 of the Co1–Co1 pairs at 4.83 Å, all at 5.09 Å and half at 5.80 Å", "energy_meV_per_magnetic_atom": -5.4}, {"order": "spins opposed in 2/3 of the Co1–Co1 pairs at 4.83 Å, half at 5.09 Å and all at 5.80 Å", "energy_meV_per_magnetic_atom": -5.1}, {"order": "parallel spins", "energy_meV_per_magnetic_atom": 0}]}, "ground_state": {"method": "r²SCAN+U", "program": "dft", "energy_above_hull_meV_per_atom": 46}, "notes_on_the_results": {"notes": ["By their coarse meshes of k-points, the list's energies can be several meV off.", "Another structure of this formula, one built by analogy with a form of Li₂Ni₃O₆, in space group P-1, lies 14 meV per atom below the crystal.", "Spins are opposed in 2/3 of the Co1–Co1 pairs at 4.83 Å and in all at 5.09 Å. The spins form alternating (1 0 −1) layers, 3.6 Å apart.", "No state is clearly lower than this one, of those found from 19 collinear starts. The list's distances and energies, per magnetic atom, are from rougher runs with fewer k-points, on the structure relaxed from parallel spins. With the full k-points, and relaxed only where that promised a gain, this state lies 5.6 meV per magnetic atom below parallel spins. Relaxing this order promised next to no gain, so its structure is the one to which the parallel start relaxed. The list leaves out further states, from −5.1 up. The atoms that count as magnetic here are 1/3 of the Co.", "The electrons with a U may settle in several states, and this is the lowest that a search found in this cell. A run that starts from free atoms' orbitals, with high parallel spins, ends instead in another insulating state with moments of 2.9 μB. That lies 222 meV per atom above the lowest state that a search of the orbitals finds, with both on a starting guess that a learned potential had relaxed and DFT hadn't."]}}